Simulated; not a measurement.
{"formula": "La5Ag2Bi", "space_group": "I4/mcm", "property": "magnetic ground state among collinear orders", "method": {"name": "r²SCAN", "program": "dft", "known_error": "On metals with no moment on V to Ni or in an f shell in our tests, it told rightly whether a magnet has a net moment or is an antiferromagnet in 4 of 7, gave moments to 7 of 18 that have no magnetic order, and made weak magnets' moments several times too large."}, "notes": ["The moments are spins alone, and a site's is that within a sphere whose radius is about 0.4 of its atom's shortest bond.", "A label such as La1 counts that element's sites, in the structure's order.", "The values with spin–orbit coupling rest on a further run, with no atom moved and the spins started along c. All the others leave it out.", "The polarisation is averaged over about 0.1 eV."], "caution": "Some of these results are doubtful; see the notes after them.", "structure": {"cell": {"a": 8.647, "c": 13.66}, "sites": [["La", "4c", 0, 0, 0], ["La", "16l", 0.1533, 0.6533, 0.1461], ["Ag", "8h", 0.3647, 0.8647, 0], ["Bi", "4a", 0, 0, 0.25]], "relaxed_in": "r²SCAN", "starting_structure": "a calculated one from the Alexandria database"}, "values": {"magnetic_order": "ferromagnetic", "kind_of_order_is_decided_in_this_method": true, "net_moment_μB_per_formula_unit": 0.44, "magnetisation_T": 0.02, "site_moments_μB": {"La1": 0.17}, "spin_polarisation_at_fermi_level_percent": 20, "with_spin_orbit": {"sizes_of_spin_moments_μB": {"La": {"from": 0.01, "to": 0.19}}, "net_spin_moment_μB_per_formula_unit": 0.53}, "without_it_on_the_same_k_points": {"sizes_of_spin_moments_μB": {"La": {"from": 0.01, "to": 0.19}}, "net_spin_moment_μB_per_formula_unit": 0.53}, "list_of_orders": [{"order": "parallel spins", "energy_meV_per_magnetic_atom": 0}, {"order": "no moments", "energy_meV_per_magnetic_atom": 10.8}]}, "ground_state": {"method": "r²SCAN", "program": "dft", "energy_above_hull_meV_per_atom": 38}, "notes_on_the_results": {"notes": ["By their coarse meshes of k-points, the list's energies can be several meV off.", "DFT often gives a metal weak moments that the real one lacks, so this one's may not be real.", "This is the lowest state found from eight collinear starts. The list's distances and energies, per magnetic atom, are from rougher runs with fewer k-points, on the structure relaxed from parallel spins. With the full k-points, and relaxed only where that promised a gain, the best other state lies 9.5 meV per magnetic atom higher. The atoms that count as magnetic here are 1/5 of the La."]}}